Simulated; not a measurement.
{"title": "Electromigration: the electrons' wind on Al as it jumps into a vacancy of Al3Ti", "method": "Plane-wave PAW DFT, at 570 eV with a Fermi–Dirac smearing of 0.1 eV and no spin–orbit coupling, in a cell of 128 sites at the cold lattice. r²SCAN relaxed this named jump's ends, from shaken starts, and its path, by a nudged elastic band of five images that also tried three routes to the side, and searched its start and top for lower electronic states. Other routes through the crystal weren't searched here. On a spline through that band, and with no further relaxation, 9 images (half of them by symmetry) gave self-consistent Hamiltonians on 4×4×4 k-points, which the program projected on s, p and d orbitals on 2×2×2. The highest energy is that of a parabola through the top three. The wind is from our own script, and not from that program. It sets each Hamiltonian into the infinite crystal, solves for the scattered waves at the Fermi level (broadened by 0.06 eV) to all orders, fills them as a current would with one relaxation time for all, and sums their work on the atom and its yielding neighbours. Between images it interpolates the Hamiltonians by a cubic, and takes more points of that wherever the force peaks. PBEsol, RPBE and LAK take the same path, scaled to each one's own volume of the crystal, and start from the same spin state. This is a jump in the bulk, whereas atoms in a thin line mostly move along its boundaries and faces. LAK's energies aren't given.", "our tests": "From cells of 64 sites to ones of 108 or 125, r²SCAN's K changed by 1 to 11% for the own atoms of Al, Cu and Mo, by 9 µΩ·cm (over half of a value near zero) for Rh's, and by 40% for Ni in NiAl. From about 100 sites to twice as many, it changed by 7% for that jump and by 4% for one of Al in CuAl2. Twice as many images changed it by 2% or less for Mn in Cu and Nb in Al3Nb, by 3 and 12 µΩ·cm (17% and nearly all, of values near zero) for Ir in IrAl and Rh in RhSi, and by 6 to 48% for Co in Cu, Rh, Ir, W and Co2Si, whose electronic state seems to switch on the way. A band of 11 images changed it by at most 5% in five crooked jumps, and twice the broadening raised Mo's by 11%. On unrelaxed jumps in PBEsol, a rough second route through the program's own linear response gave the force at the top within about 15% in Cu and Al and 35% in Mo. The single relaxation time is untested, and matters most where electrons and holes nearly cancel.", "lab check": "This method missed its lab check. Against 14 firmly measured effective charges times resistivities, nearly all in noble or simple metals, the main method had the wrong sign in 1 (sodium, whose cold cell distorted), and erred by a factor of 1.7 on average, with a wrong sign counted as tenfold. Against 14 less certain ones it had the wrong sign in 4, and the factor was 3.3. In transition metals its sign was wrong in 3 of 4. Most measurements include the direct force, and laboratories differ severalfold. We found none for Ru, Mo, Rh, Ir, W or a compound.", "host": {"formula": "Al3Ti", "structure": "D022", "space group": "I4/mmm (139)", "a, b and c in r²SCAN, Å": [3.827, 3.827, 8.556]}, "jump": {"sites": "from the Al site 4d to another", "length, Å": 2.71, "in units of a, b and c": [-0.5, -0.5, 0.0], "its path, in r²SCAN": "With its copies this jump leads only within layers."}, "result": {"about": "K is the current's work over the whole jump, divided by the jump's length, the charge e and the current density. It's negative where the atom is pushed along the electrons' flow, towards the anode, and K over the metal's resistivity is the wind's part of this jump's effective charge Z*. The field's direct force isn't in it. An element's measured Z* combines all the jumps that carry it through the crystal, and a solute's also has the flow of vacancies around it.", "the wind's coefficient K, in µΩ·cm, for a current along the jump": {"r²SCAN": -122, "PBEsol": -122, "RPBE": -127, "LAK": -129}, "K with the Fermi level 0.05 eV lower and higher, in r²SCAN": [-118, -126], "direction": "As calculated, with the current along the jump, the wind pushes it along the electrons' flow in each method, and their range is 6% of their mean. K's real sign may be the opposite, since this method often had the wrong sign against the few, uncertain measurements in transition metals. This record's doubts may reach the sign too.", "the size of its mean force at 10 MA/cm², in r²SCAN, eV/µm": 0.12, "the highest energy over the start, with no current, eV": {"r²SCAN": 0.64, "PBEsol": 0.51, "RPBE": 0.5}, "rates": {"about": "The common logarithm of (kT/h) exp(−E/kT), per second, for this jump once the vacancy is there, with the highest energy as E. The prefactor is assumed, so it may be a power of ten or two off. In our tests, larger cells changed such barriers by up to 7%, or by up to about 2.5 powers of ten at 105 °C.", "105 °C": {"r²SCAN": 4.4, "PBEsol": 6.1, "RPBE": 6.2}, "400 °C": {"r²SCAN": 8.4, "PBEsol": 9.3, "RPBE": 9.4}}}, "along the path, in r²SCAN": {"the atom's progress along the jump at each image, Å": [0.04, 0.32, 0.65, 1.0, 1.35, 1.7, 2.06, 2.39, 2.66], "energy at each image, eV": [0.0, 0.11, 0.35, 0.56, 0.64, 0.56, 0.35, 0.11, 0.0], "K in each stretch between images, µΩ·cm": [-72, -81, -135, -203, -203, -135, -81, -72], "its nearest atoms in r²SCAN, Å": {"at the start": ["2 Al at 2.70", "1 Al at 2.73", "2 Al at 2.82", "2 Ti at 2.85", "2 Al at 2.89", "2 Ti at 2.89"], "at the top": ["2 Ti at 2.63", "2 Al at 2.64", "4 Al at 2.92"]}, "the whole defect's resistivity, µΩ·cm per at.%": {"by our script, with Ziman's formula, along the jump": {"at the start": 24.6, "at the middle image": 26.9}, "at the start, as a mean over directions": {"by that formula": 26.8, "by the program's own solver, in r²SCAN": 18.1}}}, "doubts": ["Some of these results are doubtful; see the notes after them."], "series": ["The electrons' wind on the host atoms in conductors for wiring"], "structures, in r²SCAN": {"crystal": {"primitive vectors, Å": [[0.0, -3.8266, 0.0], [-3.8266, 0.0, 0.0], [1.9133, -1.9133, -4.2779]], "atoms, Å": ["Ti 0 0 0", "Al -1.9133 -1.9133 0", "Al -1.9133 -3.8266 -2.139", "Al 0 -1.9133 -2.139"], "supercell, in primitive vectors": [[1, -1, 2], [-1, -3, -2], [3, -3, -2]]}, "the jump's two sites, Å": [[-1.9133, -3.8266, -2.139], [-3.8266, -5.7399, -2.139]], "the atom and its nearest at the start, from its first site": ["Al -0.03 -0.03 0", "Al 1.901 -1.913 -0.007", "Al -1.914 1.901 0.006", "Al 1.899 1.898 0", "Al -1.914 -0.014 -2.096", "Al -0.014 -1.914 2.096", "Ti 0.013 -1.913 -2.138", "Ti -1.914 0.013 2.138", "Al 0.002 1.912 2.136", "Al 1.913 0.002 -2.137", "Ti -0.003 1.912 -2.139", "Ti 1.912 -0.003 2.139", "Al -0.031 -3.797 0", "Al -3.797 -0.03 -0.001", "Al 3.825 -0.001 -0.001", "Al -0.001 3.824 0.001", "Al 0.001 -0.004 -4.272", "Al -0.004 0.001 4.272", "Al -1.913 -3.813 -2.096", "Al -3.813 -1.914 2.096"], "the atom and its nearest at the top, from its first site": ["Al -0.957 -0.957 0", "Ti 0.024 -1.938 -2.232", "Ti -1.938 0.025 2.232", "Al -0.008 -1.905 2.274", "Al -1.905 -0.008 -2.274", "Al 1.824 -1.847 -0.004", "Al -3.738 -0.067 0.004", "Al -1.847 1.825 0.004", "Al -0.066 -3.738 -0.004", "Al -1.91 -3.804 -2.123", "Al -0.003 1.891 2.123", "Al -3.804 -1.91 2.124", "Al 1.891 -0.003 -2.124", "Ti 1.913 -0.007 2.158", "Ti -3.826 -1.906 -2.158", "Ti -0.007 1.913 -2.158", "Ti -1.906 -3.826 2.158", "Al 1.858 1.858 0", "Al -3.772 -3.772 0"]}, "notes_on_the_results": {"doubts": ["Our script's resistivity of the defect at rest is 48% above that of the program's own solver, so its models or its single relaxation time may not suit this case."]}, "run_times": ["r²SCAN relaxation of the perfect crystal (4 atoms): 9 s on 8 vCPUs (AMD EPYC).", "r²SCAN relaxations and nudged elastic band in the DFT code (127 atoms): 3,654 s on 16 vCPUs (AMD EPYC).", "r²SCAN single points along a jump, with their models in local orbitals, in the DFT code (127 atoms): 2,501 s on 32 vCPUs (AMD EPYC 9755).", "PBEsol stresses of the perfect crystal, for its volume, in the DFT code (4 atoms): 13 s on 8 vCPUs (AMD EPYC).", "PBEsol single points along a jump, with their models in local orbitals, in the DFT code (127 atoms): 2,307 s on 32 vCPUs (Intel Xeon).", "RPBE stresses of the perfect crystal, for its volume, in the DFT code (4 atoms): 13 s on 8 vCPUs (AMD EPYC).", "RPBE single points along a jump, with their models in local orbitals, in the DFT code (127 atoms): 1,947 s on 32 vCPUs (AMD EPYC 9755).", "LAK stresses of the perfect crystal, for its volume, in the DFT code (4 atoms): 37 s on 8 vCPUs (Intel Xeon).", "LAK single points along a jump, with their models in local orbitals, in the DFT code (127 atoms): 3,491 s on 32 vCPUs (Intel Xeon).", "r²SCAN residual resistivity in the DFT code (127 atoms): 270 s on 16 vCPUs (AMD EPYC)."]}